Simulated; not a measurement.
{"formula": "MgAg5In2", "space_group": "I4/mmm", "property": "Bader charges", "method": {"name": "r²SCAN, with Bader's analysis of the density", "program": "our DFT code", "known_error": "In our tests on over 100 crystals, our DFT code's and VASP's mean charges of an element differed by 0.01 e in the median, and by about 0.3 e at most, in perchlorates, where our DFT code's match a calculation with all the electrons."}, "notes": ["Sites are numbered by element in the order of the structure's list, and are given only where an element's atoms differ by 0.05 e or more.", "A Bader charge is not an oxidation state: in a salt it's usually smaller, and in an alloy it also counts how the atoms share the space.", "Our own script averages the atoms' charges, and gives any maximum of the density on a bond between two like atoms of a non-metal or metalloid to those atoms.", "Electrons between the atoms, as in an electride, count as an atom's unless the density has a maximum there."], "values": {"mean_charges_e": {"Mg": 1.56, "Ag": -0.39, "In": 0.18}, "charges_of_unlike_sites_e": {"Ag1": -0.07, "Ag2": -0.46}, "mean_basin_volumes_Å3": {"Mg": 6.4, "Ag": 20.4, "In": 20.4}}, "structure": {"cell": {"a": 6.281, "c": 7.562}, "sites": [["Mg", "2a", 0, 0, 0], ["Ag", "2b", 0, 0, 0.5], ["Ag", "8f", 0.25, 0.25, 0.25], ["In", "4c", 0, 0.5, 0]], "relaxed_in": "r²SCAN", "starting_structure": "a calculated one from the Alexandria database"}, "ground_state": {"method": "r²SCAN", "program": "our DFT code", "energy_above_hull_meV_per_atom": 27, "magnetic_order": "none"}, "run_times": {"this_property": ["Our DFT code, r²SCAN single point with Bader charges (8 atoms, 576 k-points): 18 s on 4 vCPUs (AMD EPYC)."]}}